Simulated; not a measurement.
{"formula": "BaAg2Pa2S7", "space_group": "I4/mmm", "property": "Bader charges", "method": {"name": "r²SCAN+rVV10, with Bader's analysis of the density", "program": "our DFT code", "known_error": "In our tests on over 100 crystals, our DFT code's and VASP's mean charges of an element differed by 0.01 e in the median, and by about 0.3 e at most, in perchlorates, where our DFT code's match a calculation with all the electrons."}, "notes": ["Sites are numbered by element in the order of the structure's list, and are given only where an element's atoms differ by 0.05 e or more.", "A Bader charge is not an oxidation state: in a salt it's usually smaller, and in an alloy it also counts how the atoms share the space.", "Our own script averages the atoms' charges, and gives any maximum of the density on a bond between two like atoms of a non-metal or metalloid to those atoms.", "The values leave out spin–orbit coupling.", "The remaining notes are on the crystal's structure and ground state.", "Few compounds of Pa have been made, so a missing competing phase is likelier than usual.", "The ground state's two gaps alone don't show whether spin–orbit coupling has inverted the bands.", "r²SCAN+rVV10 puts Cu's and Ag's filled d levels too high, so such a compound's gap is typically 0.6 to 1.1 eV too narrow, and can close.", "With spin–orbit coupling a gap in r²SCAN+rVV10 is usually too narrow, unless the bands are inverted, so it needn't be nearer the real one than the gap without."], "structure": {"cell": {"a": 5.298, "c": 20.449}, "sites": [["Ag", "4d", 0, 0.5, 0.25], ["Ba", "2a", 0, 0, 0], ["Pa", "4e", 0, 0, 0.3718], ["S", "2b", 0, 0, 0.5], ["S", "4e", 0, 0, 0.2481], ["S", "8g", 0, 0.5, 0.1105]], "relaxed_in": "r²SCAN+rVV10", "starting_structure": "a calculated one from the Alexandria database"}, "values": {"mean_charges_e": {"Ag": 0.46, "Ba": 1.58, "Pa": 2.33, "S": -1.02}, "charges_of_unlike_sites_e": {"S1": -1.08, "S2": -0.86, "S3": -1.09}, "mean_basin_volumes_Å3": {"Ag": 17.5, "Ba": 28.3, "Pa": 18.4, "S": 26.7}}, "ground_state": {"method": "r²SCAN+rVV10", "program": "our DFT code", "energy_above_hull_meV_per_atom": 14, "magnetic_order": "none"}, "notes_on_the_results": {"notes": ["The remaining notes are on the crystal's structure and ground state.", "The crystal's relaxation began in space group Immm with 12 atoms in the primitive cell, and ended within 0.03 Å of the higher symmetry of space group I4/mmm."]}, "run_times": {"this_property": ["Our DFT code, r²SCAN+rVV10 single point with Bader charges (12 atoms, 147 k-points): 38 s on 4 vCPUs (AMD EPYC)."]}}